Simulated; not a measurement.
{"formula": "KZnPuS3", "space_group": "Cmcm", "property": "orbital make-up of the electronic states", "method": {"name": "r²SCAN+rVV10, with Löwdin's projections of the states", "program": "our DFT code", "known_error": "In our tests on 61 crystals, our DFT code and VASP agreed within 0.05 eV on a centre and 1 point on a share nine times in ten, but another choice of orbitals often changes a share by 10 to 60% of itself, and typically moves a centre by 0.1 eV, or by 0.3 for an early metal's d and 0.7 for a metal's p."}, "notes": ["Our DFT code projects the states on free atoms' orbitals, made orthogonal by Löwdin's method, and our own script averages over energy, so counts and shares are approximate.", "A shell's centre is the mean energy of the middle 80% of its filled states, over all its element's atoms, and its marks are the means around their 10% and 90% points. Its count includes its share of the bonds, so a formally empty shell has one too.", "In our tests against measurement (in arXiv:1505.05245 and arXiv:2007.11150), r²SCAN put the d states of Zn and Cd 1.6 to 3.2 eV too high.", "Energies are from the valence-band top, and states are counted down to −12 eV, or −17 for K 3p, Zn 3d, Pu 6d and S 3p. A shell may have gaps between its marks, so its centre is a mean and needn't be a level. Weight in a distant band can pull a mark far out, and the centre too.", "In reality the 5f states of Pu are much changed by spin–orbit coupling and by correlation, which are left out, so their figures are only a rough guide.", "The shares of the highest filled and the lowest empty state are means over any states that are degenerate with them. Those within 0.3 eV can differ, since a flatter band nearby can outweigh that state.", "The rest of the states lies in shells that aren't named, such as most elements' outer s, or in no orbital, as between the atoms. Most metals' empty p shells aren't projected on, so their neighbours' counts and shares take in part of that weight.", "The d shell of Pu is wide enough to take in part of the neighbours' states, so its weight in the filled states can be too high.", "The remaining notes are on the crystal's structure and ground state.", "A partly filled 5f shell has several states in r²SCAN, and a calculation can end in one that is up to 0.1 eV per atom above the lowest, with another gap and another ranking of the magnetic orders.", "r²SCAN puts the filled 5f levels of plutonium too high and the empty ones too low, so the real gap may be much wider than r²SCAN's.", "r²SCAN+rVV10 can choose the wrong magnetic order, or give one to a crystal that really has none."], "caution": "The crystal's structure or ground state is in some doubt; see the notes after the results.", "structure": {"cell": {"a": 4.032, "b": 13.737, "c": 10.824}, "sites": [["K", "4c", 0, 0.2563, 0.25], ["Zn", "4c", 0, 0.5385, 0.25], ["Pu", "4a", 0, 0, 0], ["S", "4c", 0, 0.9382, 0.25], ["S", "8f", 0, 0.372, 0.5714]], "relaxed_in": "r²SCAN+rVV10", "starting_structure": "a calculated one from the Alexandria database"}, "values": {"filled_shells": {"K 3p": {"electrons_per_atom": 6.0, "centre_eV": -14.31, "lower_mark_eV": -14.5, "upper_mark_eV": -14.0}, "Zn 3d": {"electrons_per_atom": 10.0, "centre_eV": -7.61, "lower_mark_eV": -7.8, "upper_mark_eV": -7.2}, "Pu 6d": {"electrons_per_atom": 2.1, "centre_eV": null, "lower_mark_eV": null, "upper_mark_eV": -2.6}, "Pu 5f": {"electrons_per_atom": 5.3, "centre_eV": -0.72, "lower_mark_eV": -2.3, "upper_mark_eV": -0.2}, "S 3p": {"electrons_per_atom": 4.8, "centre_eV": -3.16, "lower_mark_eV": -5.1, "upper_mark_eV": -2.1}}, "shares_within_0.3_eV_of_the_valence_band_top_percent": {"Pu 5f": 94, "S 3p": 5, "the rest": 1}, "shares_within_0.3_eV_of_the_conduction_band_bottom_percent": {"Pu 5f": 89, "Pu 6d": 4, "S 3p": 4, "the rest": 3}, "shares_of_the_highest_filled_state_percent": {"Pu 5f": 69, "S 3p": 29, "the rest": 1}, "shares_of_the_lowest_empty_state_percent": {"Pu 5f": 93, "S 3p": 1, "the rest": 6}, "other_spins_edge_below_the_valence_band_top_eV": 1.75, "other_spins_edge_above_the_conduction_band_bottom_eV": 1.14, "top_and_bottom_have_opposite_spins": false}, "ground_state": {"method": "r²SCAN+rVV10", "program": "our DFT code", "energy_above_hull_meV_per_atom": 33, "magnetic_order": "ferromagnetic", "kind_of_order_is_decided_in_this_method": false}, "notes_on_the_results": {"notes": ["Part of Pu 6d lies far down, among the s bands, which pull its lower mark down to −13.2 eV, and can pull its centre too, which comes out at −5.65 eV, so neither is given as a value.", "The highest energy at which K 3p holds most of the states is −14.16 eV, and the next band begins 0.05 eV above that.", "The remaining notes are on the crystal's structure and ground state.", "The ground state's moments on plutonium are the spins alone, without the orbital moments that spin–orbit coupling brings. The real moments on plutonium, and their order, may be quite different, or they may vanish.", "The magnetic order is undecided, since the lowest states are too close to rank with confidence."]}, "run_times": {"this_property": ["Our DFT code, r²SCAN+rVV10 single point with density of states (12 atoms, 192 k-points, 980-point k-mesh for the density of states, spin-polarised): 3.3 min on 16 vCPUs (Intel Xeon)."]}}